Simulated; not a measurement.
{"formula": "C11H6O4", "space_group": "P-1", "property": "refractive index and optical absorption", "method": {"name": "r²SCAN+rVV10 by independent particles, moved to HSE06's gap, without excitons, local fields, phonons or spin–orbit coupling", "program": "dft", "known_error": "In our tests on three crystals of molecules or rare-gas atoms the refractive index was 6 to 9% too high, partly because their relaxed cells are denser than the measured ones."}, "notes": ["Local fields, which are strong in a molecule or a molecular ion, would lower the index most along its bonds, and can halve the birefringence, though they hardly changed a carbonate's.", "The onsets rest on HSE06's gap, which is too narrow in such crystals, and leave out excitons, which lower a real edge and so take back much of that error, or reverse it. In our two tests, that gap lay 0.3 and 0.4 eV above the measured edge of absorption.", "Coordinates of k are in the reciprocal axes of the conventional cell.", "The remaining notes are on the crystal's structure and ground state.", "In a crystal of molecules, the gap in r²SCAN+rVV10 was typically 35 to 45% narrower than by G₀W₀ in our tests."], "structure": {"cell": {"a": 7.896, "b": 7.829, "c": 7.877, "alpha": 68.87, "beta": 85.08, "gamma": 61.75}, "sites": [["C", "2i", 0.0065, 0.1409, 0.1137], ["C", "2i", 0.0079, 0.4027, 0.8353], ["C", "2i", 0.0485, 0.9924, 0.7367], ["C", "2i", 0.0819, 0.4283, 0.3284], ["C", "2i", 0.0989, 0.6886, 0.0512], ["C", "2i", 0.1945, 0.0774, 0.1539], ["C", "2i", 0.2131, 0.3235, 0.882], ["C", "2i", 0.2754, 0.3513, 0.3789], ["C", "2i", 0.2715, 0.9047, 0.3336], ["C", "2i", 0.2939, 0.6092, 0.1041], ["C", "2i", 0.3808, 0.4414, 0.2667], ["H", "2i", 0.0018, 0.6396, 0.5859], ["H", "2i", 0.3104, 0.9499, 0.4344], ["H", "2i", 0.3423, 0.2216, 0.507], ["H", "2i", 0.3756, 0.6798, 0.018], ["H", "2i", 0.3935, 0.7632, 0.3247], ["H", "2i", 0.5324, 0.3812, 0.3053], ["O", "2i", 0.1099, 0.8683, 0.3898], ["O", "2i", 0.2006, 0.9956, 0.715], ["O", "2i", 0.3005, 0.1567, 0.0506], ["O", "2i", 0.3171, 0.3861, 0.7922]], "relaxed_in": "r²SCAN+rVV10", "starting_structure": "a measured one from the Crystallography Open Database"}, "values": {"refractive_index_at_long_wavelengths": 1.87, "electronic_permittivity": 3.5, "refractive_index_at_589_nm": 1.95, "refractive_index_at_589_nm_by_polarisation": {"at 36° from b": 1.53, "at 52° from c": 2.06, "at 14° from a": 2.19}, "birefringence_at_long_wavelengths": 0.569, "birefringence_at_589_nm": 0.661, "abbe_number": 14, "onset_of_direct_absorption_at_1_per_μm_eV": 3.87, "onset_above_band_gap_eV": 0.03, "onset_of_direct_absorption_at_10_per_μm_eV": 3.88, "direct_absorption_at_589_nm_per_μm": 0, "efficiency_of_an_ideal_solar_cell_0.5_μm_thick_by_direct_absorption_percent": 0.1}, "ground_state": {"method": "r²SCAN+rVV10", "program": "dft", "energy_above_hull_meV_per_atom": 239, "magnetic_order": "none"}, "notes_on_the_results": {"notes": ["Every transition is moved up by 0.69 eV, which makes the least direct gap 3.87 eV, as in HSE06. The band gap in HSE06 is 3.84 eV, and without phonons nothing is absorbed between the two.", "The transition across r²SCAN+rVV10's least direct gap, at the zone-boundary point k = (0.5, 0.5, 0), is allowed: its Kane energy 2|p|²/m is 1.10 eV, as a mean over polarisations.", "Some polarisation reaches 1 per μm at 3.87 eV, and at 3.98 eV all of them do, a spread of 0.11 eV. The first polarisation lies at 45° from b and the last at 52° from b, 88° apart.", "Up to 11 eV, the mean ε₂, smoothed by 0.1 eV, has peaks of 5.1 at 4.6 eV, 2.9 at 6.1 eV and 1.3 at 8.2 eV.", "The remaining notes are on the crystal's structure and ground state.", "Its volume ends 8% smaller than in the measured structure from which it began. The calculation leaves out thermal and zero-point expansion."]}, "run_times": {"this_property": ["HSE06 single point with band energies (42 atoms, 3×3×3 k-mesh, bands at 9 k-points): 41 s on 16 vCPUs (AMD EPYC).", "r²SCAN+rVV10 single point with independent-particle optics (42 atoms, 48 k-points, 173 bands, k·p interpolation between the k-points): 40 s on 16 vCPUs (AMD EPYC).", "r²SCAN+rVV10 single point with independent-particle optics (42 atoms, 48 k-points, 1 k-point for the optics, 59 empty bands): 22 s on 16 vCPUs (AMD EPYC).", "Together these used 27 vCPU-minutes."]}}